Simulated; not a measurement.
{"formula": "Mg2TeS", "space_group": "P3m1", "property": "large polarons", "method": {"name": "r²SCAN+rVV10, by Fröhlich's model and Feynman's solution of it, from the band masses, the Born charges and the vibrations at Γ, with the response to a field in r²SCAN", "program": "dft", "known_error": "In our tests on six simple semiconductors and halides, the electrons' coupling lay within 20% of the value that follows from measurements in five (listed by Devreese, arXiv:cond-mat/0004497) and was half of it in CuCl (whose measured phonon we took from memory), and holes, edges of d or f bands and compounds of Pb, Bi or Po weren't tested."}, "notes": ["Spin–orbit coupling is left out. Where an edge is made of the levels of Te, other than s levels, it can change that carrier's mass severalfold, and the other values change with the mass.", "Masses are in electron masses, at the polar phonons' energy from each band edge, and α is the Fröhlich coupling. The model leaves out short-range forces, which can trap a carrier whatever its α.", "The remaining notes are on the crystal's structure and ground state.", "The gap in r²SCAN+rVV10 is typically 20 to 30% too narrow, by our tests.", "With spin–orbit coupling a gap in r²SCAN+rVV10 is usually too narrow, so it needn't be nearer the real one than the gap without."], "caution": "The crystal's structure or ground state is in some doubt; see the notes after the results.", "values": {"electron_frohlich_coupling": 0.779, "electron_polaron_binding_meV": 33, "electron_polaron_mass_m_e": 0.31, "hole_frohlich_coupling": 1.59, "hole_polaron_binding_meV": 69, "hole_polaron_mass_m_e": 1.6, "mean_longitudinal_polar_phonon_meV": 43}, "structure": {"cell": {"a": 4.275, "c": 6.96}, "sites": [["Mg", "1a", 0, 0, 0], ["Mg", "1b", "1/3", "2/3", 0.4371], ["Te", "1a", 0, 0, 0.5984], ["S", "1b", "1/3", "2/3", 0.0867]], "relaxed_in": "r²SCAN+rVV10", "starting_structure": "a calculated one from the Open Quantum Materials Database"}, "ground_state": {"method": "r²SCAN+rVV10", "program": "dft", "energy_above_hull_meV_per_atom": 91, "magnetic_order": "none"}, "notes_on_the_results": {"notes": ["ε∞ is 4.50 and ε₀ is 7.25, and 1/ε∞ − 1/ε₀, as a mean over directions, is 0.0841. The longitudinal polar modes that screen most lie between 38 and 48 meV.", "Electrons, at Γ: the conductivity mass is 0.27, and α uses ⟨√m⟩² = 0.27. Summed over the polar modes, α is 0.78, and with a mean phonon of 43 meV the length √(ħ/2mω) is 18.3 Å. The polaron is bound by 33.5 meV, and its mass is 0.31.", "Holes, at Γ: the conductivity mass is 1.1, and α uses ⟨√m⟩² = 1.1, over 2 bands. Summed over the polar modes, α is 1.59, and with a mean phonon of 43 meV the length √(ħ/2mω) is 9.1 Å. The polaron is bound by 69.0 meV, and its mass is 1.6. With the band's anisotropy, the coupling is taken to add to the polaron's mass as α = 2.04 would in a round band. The bands' mixing, which is left out, would make the polaron heavier. By direction and band, the masses run from about 0.20 to 9.9 or more, so one mass stands for them only roughly.", "The remaining notes are on the crystal's structure and ground state.", "Another structure of this formula, one from Alexandria in space group I-42d, lies 35 meV per atom below the crystal."]}, "run_times": {"this_property": ["r²SCAN+rVV10 finite-difference Γ-point phonons with their ground state (4 atoms, 196 k-points): 12 s on 16 vCPUs (AMD EPYC).", "r²SCAN DFPT permittivity and Born charges with their ground state (4 atoms, 196 k-points, further k-points of its own for the field's response): 29 s on 4 vCPUs (Intel Xeon).", "r²SCAN+rVV10 single point with band energies (4 atoms, 108 k-points, bands at 56 k-points): 9 s on 4 vCPUs (Intel Xeon).", "Together these used 5.7 vCPU-minutes."]}}